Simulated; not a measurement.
{"formula": "Pd5AgZn6", "space_group": "Cmmm", "property": "relaxed structure and formation energy", "method": {"name": "r²SCAN", "program": "dft", "known_error": "On alloys and other crystals with few anions or none in our tests, it missed measured formation enthalpies by 0.05 eV per atom and volumes by 1.5% on average. Its competing phases and elements may have used any of our builds. Put on one zero, their energies agreed within 0.13 meV per atom in nine of ten, but about one magnetic run in fifty ended in another state."}, "notes": ["A learned potential took the relaxation's first steps, and DFT finished it. No distortion of lower symmetry was looked for, except any that an order of spins or orbitals brings, so the crystal may be unstable against one.", "The hull is built from a list of measured and predicted phases of these elements, in the same method. Most of those were relaxed by a learned potential and then loosely by DFT, which in a few left the potential's cell as it was.", "In our tests the cohesive energies of 22 transition metals missed by 0.4 eV per atom on average, and a compound carries its elements' errors in proportion.", "The states at the Fermi level are averaged over about 0.1 eV.", "A label such as Pd1 counts that element's sites, in the structure's order.", "The formation energy is relative to fcc Pd (ferromagnetic in r²SCAN, unlike the real metal; the moments lower that metal by about 10 meV per Pd atom), fcc Ag and hcp Zn.", "Our list of phases has no other structure of this formula, so none was compared."], "caution": "Some of these results are doubtful; see the notes after them.", "structure": {"cell": {"a": 4.033, "b": 12.103, "c": 6.973}, "sites": [["Pd", "2a", 0, 0, 0], ["Pd", "4i", 0, 0.334, 0], ["Pd", "4j", 0, 0.3351, 0.5], ["Ag", "2d", 0, 0, 0.5], ["Zn", "4l", 0, 0.5, 0.2417], ["Zn", "8n", 0, 0.1699, 0.2464]], "relaxed_in": "r²SCAN", "before_relaxation": {"source": "a calculated one from the Alexandria database", "space_group": "Cmmm", "cell": {"a": 4.405, "b": 13.201, "c": 6.073}, "sites": [["Pd", "2a", 0, 0, 0], ["Pd", "4i", 0, 0.335, 0], ["Pd", "4j", 0, 0.3363, 0.5], ["Ag", "2d", 0, 0, 0.5], ["Zn", "4l", 0, 0.5, 0.2425], ["Zn", "8n", 0, 0.1705, 0.2474]]}}, "values": {"formation_energy_eV_per_atom": -0.493, "energy_above_hull_meV_per_atom": 17, "cohesive_energy_eV_per_atom": 3.18, "band_gap_eV": 0.0, "states_at_fermi_level_per_eV_per_atom": 0.24, "unenhanced_sommerfeld_coefficient_mJ_per_K2_per_mol_of_atoms": 0.56, "density_g_per_cm3": 10.07, "volume_Å3_per_atom": 14.18, "magnetic_order": "none", "dimensions_of_bonding": 3, "is_polar": false, "nearest_neighbours_Å": {"Pd–Zn": 2.62, "Ag–Zn": 2.7}, "neighbours": {"Pd1": "8 Zn (4 at 2.63 and 4 at 2.68 Å) and 4 Pd at 2.85 Å [cuboctahedron]", "Pd2": "8 Zn (2 at 2.62, 2 at 2.63 and 4 at 2.65 Å) and 4 Pd (2 at 2.85 and 2 at 2.86 Å) [cuboctahedron]", "Pd3": "8 Zn (2 at 2.67, 4 at 2.68 and 2 at 2.69 Å), 2 Ag at 2.84 Å and 2 Pd at 2.88 Å [cuboctahedron]", "Ag": "8 Zn (4 at 2.70 and 4 at 2.71 Å) and 4 Pd at 2.84 Å [cuboctahedron]", "Zn1": "6 Pd (2 at 2.62, 2 at 2.63 and 2 at 2.69 Å), 2 Ag at 2.70 Å and 4 Zn at 2.88 Å [cuboctahedron]", "Zn2": "7 Pd at 2.63 to 2.68 Å, 1 Ag at 2.71 Å and 4 Zn (2 at 2.80 and 2 at 2.88 Å) [cuboctahedron]"}, "lowest_mixture_of_other_formulas": [{"formula": "PdZn", "space_group": "P4/mmm", "share_of_atoms": 0.75, "formation_energy_eV_per_atom": -0.596, "structure_is_from": "the Materials Project"}, {"formula": "PdZn3", "space_group": "I4/mmm", "share_of_atoms": 0.167, "formation_energy_eV_per_atom": -0.376, "structure_is_from": "the Materials Project"}, {"formula": "Ag", "share_of_atoms": 0.083}], "energy_above_that_mixture_meV_per_atom": 17}, "notes_on_the_results": {"notes": ["The crystal's relaxation moved far from the starting structure.", "No lower state came from starting with parallel spins."]}, "run_times": {"relaxation_and_ground_state": ["The learned potential PET-MAD, first guess at the structure, which DFT may not use (12 atoms): 9 s on 4 vCPUs (Intel Xeon).", "r²SCAN single point, 4 runs (12 atoms): from 12 s (48 k-points, spin-polarised) to 21 s (192 k-points, spin-polarised, light settings) on 4 vCPUs (AMD EPYC), summing to 64 s.", "r²SCAN single point (12 atoms, 540 k-points): 11 s on 16 vCPUs (AMD EPYC).", "r²SCAN relaxation, 3 runs (12 atoms): from 9 s (216 k-points, 2 steps) to 29 s (540 k-points, 7 steps) on 16 vCPUs (AMD EPYC), summing to 58 s.", "r²SCAN single point with band energies (12 atoms, 300 k-points, bands at 244 k-points): 20 s on 16 vCPUs (AMD EPYC).", "Together these used 29 vCPU-minutes."]}}